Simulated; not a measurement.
{"series": "The (21-31) twin boundary in hcp crystals", "what_changes": "the crystal", "about": "These values are gathered from the members' own records, and the series may have further members that aren't given here. A pair of members is compared in the methods that have both. The methods disagree on it if two put it in opposite orders, each by more than any stated margin, and it's otherwise too close to tell if one is within that margin. Signs are counted likewise. A percentage is null where the mean size is within the margin. Agreement between methods doesn't show that they're right.", "quantities": [{"quantity": "the boundary's energy, in J/m²", "methods_and_checks": [{"for": ["Co"], "about": "DFT at 0 K in the DFT code, on the lowest form that a search with potentials found, but for any that was set aside. The parted faces keep the boundary's repeat, with no larger reconstruction, and may keep part of the boundary. This sort missed its lab check, of clean boundaries in metals. The median of three of our higher-energy boundaries stood for a polycrystal. The energies were measured hot, and ours are at 0 K. Works of separation are unchecked."}, {"for": ["Hf", "Os", "Re", "Ru", "Ti", "Zr"], "about": "DFT at 0 K in the DFT code, on the lowest form that a search with potentials found, but for any that was set aside. r²SCAN relaxed it, and PBEsol and RPBE are single points, scaled to their own bulk volumes. The parted faces keep the boundary's repeat, with no larger reconstruction, and may keep part of the boundary. This sort missed its lab check, of clean boundaries in metals. The median of three of our higher-energy boundaries stood for a polycrystal. The energies were measured hot, and ours are at 0 K. Works of separation are unchecked."}], "members": [{"member": "Co"}, {"member": "Hf", "note": "The grains are distorted even in their middles (an atom's neighbours lie up to 0.15 Å from their places), so the two boundaries interact. 51% of the cell's atoms fit neither grain, so this is a wide layer, perhaps of another phase, whose energy needn't be a sharp boundary's and may depend on the cell.", "r²SCAN": 0.892, "PBEsol": 0.836, "RPBE": 0.838}, {"member": "Os", "r²SCAN": 2.339, "PBEsol": 2.48, "RPBE": 2.168}, {"member": "Re", "r²SCAN": 1.663, "PBEsol": 1.842, "RPBE": 1.619}, {"member": "Ru", "r²SCAN": 1.965, "PBEsol": 2.117, "RPBE": 1.805}, {"member": "Ti", "note": "In our r²SCAN single points the ω phase lies about 15 meV an atom below hcp, so an ω-like core would be favoured. The grains are distorted even in their middles (an atom's neighbours lie up to 0.22 Å from their places), so the two boundaries interact. 53% of the cell's atoms fit neither grain, so this is a wide layer, perhaps of another phase, whose energy needn't be a sharp boundary's and may depend on the cell.", "r²SCAN": 0.654, "PBEsol": 0.621, "RPBE": 0.645}, {"member": "Zr", "note": "In our r²SCAN single points the ω phase lies about 15 meV an atom below hcp, so an ω-like core would be favoured. The grains are distorted even in their middles (an atom's neighbours lie up to 0.22 Å from their places), so the two boundaries interact. 57% of the cell's atoms fit neither grain, so this is a wide layer, perhaps of another phase, whose energy needn't be a sharp boundary's and may depend on the cell.", "r²SCAN": 0.616, "PBEsol": 0.588, "RPBE": 0.603}]}, {"quantity": "the work of separation, in J/m²", "methods_and_checks": [{"for": ["Co"], "about": "DFT at 0 K in the DFT code, on the lowest form that a search with potentials found, but for any that was set aside. The parted faces keep the boundary's repeat, with no larger reconstruction, and may keep part of the boundary. This sort missed its lab check, of clean boundaries in metals. The median of three of our higher-energy boundaries stood for a polycrystal. The energies were measured hot, and ours are at 0 K. Works of separation are unchecked."}, {"for": ["Hf", "Os", "Re", "Ru", "Ti", "Zr"], "about": "DFT at 0 K in the DFT code, on the lowest form that a search with potentials found, but for any that was set aside. r²SCAN relaxed it, and PBEsol and RPBE are single points, scaled to their own bulk volumes. The parted faces keep the boundary's repeat, with no larger reconstruction, and may keep part of the boundary. This sort missed its lab check, of clean boundaries in metals. The median of three of our higher-energy boundaries stood for a polycrystal. The energies were measured hot, and ours are at 0 K. Works of separation are unchecked."}], "members": [{"member": "Co"}, {"member": "Hf", "note": "The grains are distorted even in their middles (an atom's neighbours lie up to 0.15 Å from their places), so the two boundaries interact. 51% of the cell's atoms fit neither grain, so this is a wide layer, perhaps of another phase, whose energy needn't be a sharp boundary's and may depend on the cell.", "r²SCAN": 3.27, "PBEsol": 3.36, "RPBE": 2.74}, {"member": "Os", "r²SCAN": 6.1, "PBEsol": 6.36, "RPBE": 5.19}, {"member": "Re", "r²SCAN": 5.43, "PBEsol": 5.72, "RPBE": 4.68}, {"member": "Ru", "r²SCAN": 5.08, "PBEsol": 5.44, "RPBE": 4.26}, {"member": "Ti", "note": "In our r²SCAN single points the ω phase lies about 15 meV an atom below hcp, so an ω-like core would be favoured. The grains are distorted even in their middles (an atom's neighbours lie up to 0.22 Å from their places), so the two boundaries interact. 53% of the cell's atoms fit neither grain, so this is a wide layer, perhaps of another phase, whose energy needn't be a sharp boundary's and may depend on the cell.", "r²SCAN": 3.49, "PBEsol": 3.86, "RPBE": 3.1}, {"member": "Zr", "note": "In our r²SCAN single points the ω phase lies about 15 meV an atom below hcp, so an ω-like core would be favoured. The grains are distorted even in their middles (an atom's neighbours lie up to 0.22 Å from their places), so the two boundaries interact. 57% of the cell's atoms fit neither grain, so this is a wide layer, perhaps of another phase, whose energy needn't be a sharp boundary's and may depend on the cell.", "r²SCAN": 3.0, "PBEsol": 3.17, "RPBE": 2.56}]}, {"quantity": "the excess volume, in Å³/Å²", "methods_and_checks": [{"for": ["Co"], "about": "DFT at 0 K in the DFT code, on the lowest form that a search with potentials found, but for any that was set aside. The parted faces keep the boundary's repeat, with no larger reconstruction, and may keep part of the boundary. This sort missed its lab check, of clean boundaries in metals. The median of three of our higher-energy boundaries stood for a polycrystal. The energies were measured hot, and ours are at 0 K. Works of separation are unchecked."}, {"for": ["Hf", "Os", "Re", "Ru", "Ti", "Zr"], "about": "DFT at 0 K in the DFT code, on the lowest form that a search with potentials found, but for any that was set aside. r²SCAN relaxed it, and PBEsol and RPBE are single points, scaled to their own bulk volumes. The parted faces keep the boundary's repeat, with no larger reconstruction, and may keep part of the boundary. This sort missed its lab check, of clean boundaries in metals. The median of three of our higher-energy boundaries stood for a polycrystal. The energies were measured hot, and ours are at 0 K. Works of separation are unchecked."}], "members": [{"member": "Co"}, {"member": "Hf", "note": "The grains are distorted even in their middles (an atom's neighbours lie up to 0.15 Å from their places), so the two boundaries interact. 51% of the cell's atoms fit neither grain, so this is a wide layer, perhaps of another phase, whose energy needn't be a sharp boundary's and may depend on the cell.", "r²SCAN": 0.07}, {"member": "Os", "r²SCAN": 0.32}, {"member": "Re", "r²SCAN": 0.17}, {"member": "Ru", "r²SCAN": 0.3}, {"member": "Ti", "note": "In our r²SCAN single points the ω phase lies about 15 meV an atom below hcp, so an ω-like core would be favoured. The grains are distorted even in their middles (an atom's neighbours lie up to 0.22 Å from their places), so the two boundaries interact. 53% of the cell's atoms fit neither grain, so this is a wide layer, perhaps of another phase, whose energy needn't be a sharp boundary's and may depend on the cell.", "r²SCAN": 0.03}, {"member": "Zr", "note": "In our r²SCAN single points the ω phase lies about 15 meV an atom below hcp, so an ω-like core would be favoured. The grains are distorted even in their middles (an atom's neighbours lie up to 0.22 Å from their places), so the two boundaries interact. 57% of the cell's atoms fit neither grain, so this is a wide layer, perhaps of another phase, whose energy needn't be a sharp boundary's and may depend on the cell.", "r²SCAN": 0.04}]}]}